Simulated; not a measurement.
{"formula": "CuAl3P2Se2", "space_group": "P-4m2", "property": "point defect", "of": {"defect": "Se on P's site"}, "method": {"name": "r²SCAN supercell at one k-point, searched from several starting structures in PBEsol, corrected for its size, and set against HSE06's band edges", "program": "VASP 6.6.1, with our DFT code for the band edges and the permittivity, and pydefect 0.10.1 for the correction"}, "notes": ["Charges from +1 to −1 were calculated, in a supercell of 64 atoms whose images lie 11.0 Å apart. There, at one mean-value k-point, away from Γ, VASP relaxed twelve defect structures with PBEsol, and then, with r²SCAN, the best at each charge that the defect held. A relaxation stops, often at its first step in the second functional, once it is predicted to gain under 4 meV more in the first or 8 meV in the second, and that gain is counted. One that runs out of steps may have up to 50 meV left. The size correction (after Kumagai and Oba) uses a static permittivity of 9.1 to 9.2 by axis.", "Only the nearest neighbours are listed, so longer bonds may be left out.", "The remaining notes are on the crystal's structure and ground state.", "r²SCAN puts Cu's and Ag's filled d levels too high, so such a compound's gap is typically 0.6 to 1.1 eV too narrow, and can close."], "values": {"host_band_gap_eV": 1.91, "stable_charges": [1, 0], "transition_levels": [{"charges": "+1/0", "above_valence_band_eV": 1.83, "below_conduction_band_eV": 0.08, "kind": "shallow donor"}], "formation_energy_with_fermi_level_at_valence_band_top_eV": {"+1": -0.3, "0": 1.53, "-1": 3.48}, "formation_energy_with_fermi_level_in_mid_gap_eV": 0.66, "growth_for_these_energies": {"favours_the_defect": "most", "chemical_potentials_from_elements_at_0_K_eV": {"Se": -0.99, "P": -0.46}, "in_equilibrium_with": ["the phases into which the crystal would decompose, in its place", "elemental Cu", "solid AlP from the Materials Project", "solid CuAlSe₂ from the Materials Project", "solid CuAl₅Se₈ (structure by analogy)"]}, "opposite_growth": {"chemical_potentials_from_elements_at_0_K_eV": {"Se": -0.83, "P": -0.22}, "in_equilibrium_with": ["the phases into which the crystal would decompose, in its place", "solid AlP from the Materials Project", "solid CuAlSe₂ from the Materials Project", "solid Cu₂P from Alexandria", "solid CuP₂ from the Materials Project"], "adds_to_formation_energy_eV": 0.08}}, "structure": {"cell": {"a": 3.891, "c": 11.126}, "sites": [["Cu", "1a", 0, 0, 0], ["Al", "1d", 0, 0, 0.5], ["Al", "2f", 0.5, 0.5, 0.2558], ["P", "2g", 0, 0.5, 0.3773], ["Se", "2g", 0, 0.5, 0.8731]], "relaxed_in": "r²SCAN", "starting_structure": "a calculated one, made by putting other elements into a structure from the Materials Project or the Crystallography Open Database and relaxing it with the learned potential PET-OMat"}, "ground_state": {"method": "r²SCAN", "program": "our DFT code", "energy_above_hull_meV_per_atom": 6, "magnetic_order": "none"}, "notes_on_the_results": {"notes": ["Aligned by the mean electrostatic potential, HSE06's valence-band top lies 0.67 eV below r²SCAN's, and its conduction-band bottom 0.03 eV above r²SCAN's, whose gap is 1.20 eV with the supercell's settings. Unless it is said below, a deep level stays put while those edges move, so its depth changes by that edge's shift.", "The level (+1/0) is shallow: no deeper state of its electron was found by a search that began in PBEsol, and a hydrogen-like model with a calculated band mass of 0.49 free-electron masses binds it by roughly 0.078 eV. No negative state was found to be stable in the gap (though −1 misses by only 0.05 eV).", "At a charge of +1, it has 4 Al at 2.52 Å, where P had 4 Al at 2.37 Å.", "At a charge of −1 it or the atoms near it can rearrange, but the best such structure that was found misses being stable by 0.05 eV where it comes nearest: it has 3 Al at 2.46 Å, where P had 4 Al at 2.37 Å (of which 1 Al is now 3.42 Å away), and one Al atom has moved 1.1 Å away from the defect's site.", "These energies put the crystal 6 meV per atom above its competing phases of other formulas, which is within the functional's error, so it is taken as level with them, which narrows the chemical potentials' range or fixes them.", "With the Fermi level less than 0.30 eV above the valence-band top its energy is below zero, so it would form until it had pushed the Fermi level back."], "on_the_method": {"known_error": "This sort of defect wasn't checked systematically, but donors' levels deeper than 0.1 eV were 0.4 eV from measured ones on average, and anion vacancies' 0.6 eV; formation energies were 0.5 eV off for Schottky and Frenkel pairs, nearly all in halides, and a like calculation of neutral oxygen vacancies was 0.8 eV off."}}, "run_times": {"this_property": ["Our DFT code, r²SCAN single point (8 atoms, 50 k-points): 7 s on 4 vCPUs (AMD EPYC).", "Our DFT code, HSE06 single point with band energies (8 atoms, 147 k-points, bands at 3 k-points): 71 s on 16 vCPUs (AMD EPYC).", "Our DFT code, r²SCAN single point with band energies (8 atoms, 128 k-points, bands at 4 k-points): 8 s on 4 vCPUs (AMD EPYC).", "Our DFT code, r²SCAN DFPT Γ-point phonons, permittivity and Born charges with their ground state (8 atoms, 128 k-points, further k-points of its own for the field's response): 35 s on 16 vCPUs (AMD EPYC).", "pydefect, finite-size charge corrections, 11 runs: 2 to 3 s each on 4 vCPUs (AMD EPYC), summing to 23 s.", "Its runs, timed or not, include those on the perfect crystal, and any on an element, but not those behind its hull of competing phases."]}}